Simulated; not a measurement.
{"formula": "BaTa2O6", "space_group": "P-31m", "property": "point defect", "of": {"defect": "interstitial H"}, "method": {"name": "r²SCAN supercell at one k-point, searched from several starting structures in PBEsol, relaxed in VASP, given its energies by single points in our DFT code, corrected for its size, and set against HSE06's band edges", "program": "VASP 6.6.1 for the supercells' structures, with our DFT code for their energies, our DFT code for the band edges and the permittivity, and pydefect 0.10.1 for the correction", "known_error": "Hydrogen's levels were 0.07 eV from measured ones on average in eight semiconductors, though in wide gaps it came out deep where a shallow state is also seen; formation energies were 0.5 eV off for Schottky and Frenkel pairs, nearly all in halides, and a like calculation of neutral oxygen vacancies was 0.8 eV off. All those tests but the oxygen vacancies' had VASP's energies for the supercells, and not our DFT code's. The cells weren't relaxed again in our DFT code, which would usually change the energies only slightly."}, "notes": ["Charges from +1 to −1 were calculated, in a supercell of 72 atoms whose images lie 10.7 Å apart. There, at one mean-value k-point, away from Γ, VASP relaxed ten defect structures with PBEsol, and then, with r²SCAN, the best at each charge that the defect held. A relaxation stops, often at its first step in the second functional, once it is predicted to gain under 4 meV more in the first or 8 meV in the second, and that gain is counted. One that runs out of steps may have up to 50 meV left. The size correction (after Kumagai and Oba) uses a static permittivity of 9.5 to 18.3 by axis.", "Only its likeliest places were calculated, so a lower one may have been missed. Only the nearest neighbours are listed, so longer bonds may be left out. In such a compound of Ta, HSE06's gap may be too wide as well as too narrow, and the levels' depths err with it. The edges' error also passes into the formation energies of charged states, and of those with a shallow or localised carrier.", "The remaining notes are on the crystal's structure and ground state.", "In a wide-gap oxide of Ti, V, Nb, Ta, Mo or W, the gap in r²SCAN is typically 0 to 15% below the measured edge of absorption, by our tests."], "caution": "Some of these results are doubtful; see the notes after them.", "values": {"host_band_gap_eV": 5.93, "stable_charges": [1, -1], "transition_levels": [{"charges": "+1/-1", "above_valence_band_eV": 4.12, "below_conduction_band_eV": 1.81}], "formation_energy_with_fermi_level_at_valence_band_top_eV": {"+1": -2.4, "-1": 5.84}, "formation_energy_with_fermi_level_in_mid_gap_eV": 0.56, "growth_for_these_energies": {"favours_the_defect": "most", "chemical_potentials_from_elements_at_0_K_eV": {"H": -0.71}, "in_equilibrium_with": ["H₂ gas at 1000 K and 1 bar"]}}, "structure": {"cell": {"a": 5.351, "c": 5.679}, "sites": [["Ba", "1a", 0, 0, 0], ["Ta", "2d", "1/3", "2/3", 0.5], ["O", "6k", 0.3953, 0, 0.303]], "relaxed_in": "r²SCAN", "starting_structure": "a calculated one from the Alexandria database"}, "ground_state": {"method": "r²SCAN", "program": "our DFT code", "energy_above_hull_meV_per_atom": 17, "magnetic_order": "none"}, "notes_on_the_results": {"notes": ["Aligned by the mean electrostatic potential, HSE06's valence-band top lies 0.71 eV below r²SCAN's, and its conduction-band bottom 0.39 eV above r²SCAN's, whose gap is 4.84 eV with the supercell's settings. These values leave out spin–orbit coupling, which narrows the ground state's gap by 0.05 eV. Unless it is said below, a deep level stays put while those edges move, so its depth changes by that edge's shift.", "The formation energies and levels are from single points in our DFT code with r²SCAN, at the same k-point, on the structures that VASP relaxed: the perfect cell's and the defect's at charges of +1, 0 and −1, and also as the trapped electron distorts it. The elements' energies are our DFT code's too, as the chemical potentials are. The structures, the spins, the orbitals that decide which states count and the relaxation that follows a capture are VASP's. So are r²SCAN's own gap and band edges above.", "The level (+1/−1) takes more than one electron at once (negative U), and there the charge 0 lies 0.29 eV higher with its electron self-trapped (and its self-interaction taken out).", "At a charge of +1, it has 1 O at 0.98 Å. At a charge of −1, it has 2 Ta at 2.00 Å, 4 O at 2.14 to 2.34 Å and 1 Ba at 2.86 Å, and one O atom has moved 0.9 Å away from it.", "The following capture's numbers are only for information, and aren't settled, since one of its two states is never stable. At a charge of 0 the defect can capture a hole from the valence-band top, which frees 4.41 eV. The atoms then move, by 5.7 amu^½ Å in mass-weighted distance, and give 1.46 eV to phonons, so the emission peaks at 2.95 eV. Of that relaxation, 0.39 eV is the correction for the cell's size, mostly for the ions' polarisation beyond it. The motion and its forces are only those within the cell. By the forces that set off that motion, the phonons' mean energy is 58 meV, and so the Huang–Rhys factor is 25. That makes the band 0.69 eV wide at half its height in the cold, and 0.76 eV at 300 K. The two states' parabolas cross 1.5 eV up, which is the classical barrier to capture without light. Any error in HSE06's gap passes into these energies. This capture is at the level (+1/0), 4.41 eV above the valence-band top and 1.52 eV below the conduction-band bottom. That isn't among the levels above, since the state at a charge of 0 misses being stable by 0.29 eV where it comes nearest. In that state the electron traps itself. It is shared by two Ta, which close from 3.06 to 2.82 Å and hold 43% and 28% of its orbital.", "With the Fermi level at the valence-band top, the formation energy is 2.00 eV at a charge of 0. By these runs that charge is never stable.", "H₂ is taken as no richer than at 1000 K and 1 bar, and all else is at 0 K. Steam and hydrogen's other gaseous compounds are counted only as solids at 0 K, so in a crystal that hydrogen reduces easily the true formation energy is higher. With the Fermi level less than 2.40 eV above the valence-band top, or less than 0.09 eV below the conduction-band bottom, its energy is below zero, so it would form until it had pushed the Fermi level back.", "The remaining notes are on the crystal's structure and ground state.", "The crystal lies 17 meV per atom above another structure of this formula, one built by analogy with a form of BaNb₂O₆, in space group Pbam."]}, "run_times": {"this_property": ["Our DFT code, r²SCAN single point (9 atoms, 81 k-points): 4 s on 4 vCPUs (AMD EPYC 9R45).", "Our DFT code, HSE06 single point with band energies (9 atoms, 4×4×4 k-mesh, bands at 5 k-points): 67 s on 16 vCPUs (Intel Xeon).", "Our DFT code, r²SCAN single point with band energies (9 atoms, 180 k-points, bands at 4 k-points): 8 s on 4 vCPUs (Intel Xeon 6975P-C).", "Our DFT code, r²SCAN DFPT Γ-point phonons, permittivity and Born charges with their ground state (9 atoms, 81 k-points, further k-points of its own for the field's response): 13 s on 16 vCPUs (AMD EPYC).", "pydefect, finite-size charge corrections, 18 runs: 2 to 5 s each on 4 vCPUs, summing to 53 s.", "Our DFT code, r²SCAN single point, 5 runs (1 k-point): from 24 s (73 atoms, charged cell) to 69 s (73 atoms, spin-polarised) on 4 vCPUs (Intel Xeon), summing to 3.4 min.", "Our DFT code, r²SCAN single point with band energies (9 atoms, 180 k-points, bands at 18 k-points): 20 s on 4 vCPUs (Intel Xeon).", "Its runs, timed or not, include those on the perfect crystal, and any on an element, but not those behind its hull of competing phases."]}}